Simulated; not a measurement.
{"formula": "Zr3Ni4", "space_group": "R-3", "property": "electric field gradients and quadrupole couplings", "method": {"name": "r²SCAN", "program": "our DFT code", "known_error": "In our tests on 74 crystals, 83 quadrupole couplings of various elements lay typically 10% from the measured ones, and within 25% four times in five, though small ones can be far off."}, "notes": ["The gradients are for atoms at rest. Vzz is the tensor's principal value of largest size. A coupling is the size of eQVzz/h, for the isotope's tabulated quadrupole moment Q (Stone, IAEA, INDC(NDS)-0833, 2021). A site's number counts its element's sites in the structure's order."], "caution": "Some of these results are doubtful; see the notes after them.", "structure": {"cell": {"a": 11.974, "c": 5.214}, "sites": [["Zr", "18f", 0.0407, 0.214, 0.2281], ["Ni", "3a", 0, 0, 0], ["Ni", "3b", 0, 0, 0.5], ["Ni", "18f", 0.0555, 0.2741, 0.7141]], "relaxed_in": "r²SCAN", "starting_structure": "a calculated one from the Alexandria database"}, "values": {"sites": {"Zr": {"Vzz_1e21_V_per_m2": 1.94, "asymmetry": 0.64, "isotope": "91Zr", "quadrupole_coupling_size_MHz": 8.24, "highest_NQR_line_MHz": 2.31}, "Ni1": {"Vzz_1e21_V_per_m2": -3.21, "asymmetry": 0.0, "Vzz_axis": "along c (towards a neighbouring Ni)", "isotope": "61Ni", "quadrupole_coupling_size_MHz": 12.6, "highest_NQR_line_MHz": 6.28}, "Ni2": {"Vzz_1e21_V_per_m2": -3.51, "asymmetry": 0.0, "Vzz_axis": "along c (towards a neighbouring Ni)", "isotope": "61Ni", "quadrupole_coupling_size_MHz": 13.8, "highest_NQR_line_MHz": 6.88}, "Ni3": {"Vzz_1e21_V_per_m2": 5.65, "asymmetry": 0.44, "Vzz_axis": "towards a neighbouring Zr", "isotope": "61Ni", "quadrupole_coupling_size_MHz": 22.1, "highest_NQR_line_MHz": 11.4}}}, "ground_state": {"method": "r²SCAN", "program": "our DFT code", "energy_above_hull_meV_per_atom": 32, "magnetic_order": "none"}, "notes_on_the_results": {"notes": ["By Löwdin's projections, Ni1's d orbitals hold 8.86 electrons, and dxy + dx²−y² − (dxz + dyz)/2 − dz² is +0.05, with z along the axis of Vzz; Ni2's d orbitals hold 8.86 electrons, and dxy + dx²−y² − (dxz + dyz)/2 − dz² is +0.03, with z along the axis of Vzz; Ni3's d orbitals hold 8.82 electrons, and dxy + dx²−y² − (dxz + dyz)/2 − dz² is 0.00, with z along the axis of Vzz. These counts move charge from anions to cations, so they compare only between sites with like neighbours, and to about 0.03 electron. A positive imbalance makes Vzz more positive, but uneven p orbitals, which aren't counted, often outweigh it.", "The gradient at Ni1, Ni2 and Ni3 is less sure than the known error says. In our repeats of gradients over 0.3 × 10²¹ V/m² that passed our other checks, our DFT code's and VASP's sizes differed by over a quarter at 17 of 48 sites of Ni and 12 of 44 of Ir, against 4% of all others.", "At Zr, a coarser mesh of k-points may change the gradient by up to a quarter, or by 0.04 × 10²¹ V/m² where it is small."]}, "run_times": {"this_property": ["Our DFT code, r²SCAN single point with electric field gradients, 2 runs (14 atoms): 12 s (490 k-points) and 29 s (972 k-points) on 16 vCPUs.", "Our DFT code, r²SCAN single point (14 atoms, 490 k-points): 26 s on 16 vCPUs (Intel Xeon).", "Together these used 18 vCPU-minutes."]}}